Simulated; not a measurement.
{"formula": "Ba6Sb2PS", "space_group": "P2_1/c", "property": "Mössbauer parameters", "of": {"nucleus": "121Sb"}, "method": {"name": "r²SCAN+rVV10", "program": "dft", "known_error": "In our tests its isomer shifts missed 16 measured ones by 0.5 mm/s on average, and its quadrupole couplings missed 83 measured ones of various elements, three of them Sb's, by 10% in the median."}, "notes": ["The parameters are for atoms at rest. Velocities are for the γ ray of 37.13 keV. The coupling is eQVzz, for the ground level's tabulated quadrupole moment Q of −543 mb (Stone, IAEA, INDC(NDS)-0833, 2021).", "The hyperfine field rests on the calculated magnetic order, leaves out its orbital and dipolar parts, and isn't given as a value. At Sb in Pd₂MnSb it was 15% too large (Phys. Rev. C 13, OSTI 7362589).", "The isomer shift is against InSb, from the density at the nucleus by a straight line that is fitted to the measured shifts of 16 sites. In our tests that line put InSb itself at +0.47 mm/s, and not at zero. How well it ranks similar crystals hasn't been tested.", "Spin–orbit coupling is left out, which can move the gradients at and beside Sb. In our tests it moved some heavy elements' by next to nothing, and Bi's in Bi₂Se₃ by over half.", "The gradients are those of the magnetic state, whose order, uneven filling of the orbitals or slight distortion can give a site a gradient or an asymmetry that the structure's symmetry forbids."], "caution": "The crystal's structure or ground state is in some doubt; see the notes after the results.", "structure": {"cell": {"a": 7.86, "b": 9.018, "c": 13.994, "beta": 123.88}, "sites": [["Ba", "4e", 0.1229, 0.0462, 0.2499], ["Ba", "4e", 0.2377, 0.6927, 0.0614], ["Ba", "4e", 0.3866, 0.1873, 0.0636], ["Sb", "4e", 0.2939, 0.097, 0.7483], ["P", "2a", 0, 0, 0], ["S", "2d", 0.5, 0, 0.5]], "relaxed_in": "r²SCAN+rVV10", "starting_structure": "a calculated one from the Alexandria database"}, "values": {"sites": {"Sb": {"isomer_shift_mm_per_s": 0.95, "quadrupole_coupling_mm_per_s": 2.38, "Vzz_1e21_V_per_m2": -5.44, "asymmetry": 0.69, "Vzz_axis": "at 15° to its shortest bond (to Ba)", "contact_hyperfine_field_T": null}}}, "ground_state": {"method": "r²SCAN+rVV10", "program": "dft", "energy_above_hull_meV_per_atom": 68, "magnetic_order": "ferromagnetic", "kind_of_order_is_decided_in_this_method": false}, "notes_on_the_results": {"notes": ["At Sb the calculation gives a contact hyperfine field of +5.4 T, counted as positive along the crystal's net spin moment.", "By Löwdin's projections, Sb's valence shell holds 1.56 s and 3.99 p electrons, of which the p orbital along the axis of Vzz holds 1.33 electrons, and the two across it 1.33 each on average. These counts move charge from anions to cations, so they compare only between sites with like neighbours, and to about 0.03 electron. In our tests an imbalance of under 0.2 electron followed the gradient poorly. In a few test crystals an s electron was worth about −19 mm/s of shift, and a p electron +1.", "The remaining notes are on the crystal's structure and ground state.", "DFT often gives a metal weak moments that the real one lacks, so this one's may not be real."]}, "run_times": {"this_property": ["r²SCAN+rVV10 single point with electric field gradients, 2 runs (20 atoms, spin-polarised): 2.0 min (120 k-points) and 2.8 min (240 k-points) on 16 vCPUs (AMD EPYC).", "r²SCAN+rVV10 single point (20 atoms, 120 k-points, spin-polarised): 2.0 min on 16 vCPUs (AMD EPYC).", "Together these used 1.8 vCPU-hours."]}}